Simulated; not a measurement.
{"formula": "Rb2Np2PuSe6", "space_group": "C2/m", "property": "orbital make-up of the electronic states", "method": {"name": "r²SCAN+rVV10, with Löwdin's projections of the states", "program": "our DFT code", "known_error": "In our tests on 61 crystals, our DFT code and VASP agreed within 0.05 eV on a centre and 1 point on a share nine times in ten, but another choice of orbitals often changes a share by 10 to 60% of itself, and typically moves a centre by 0.1 eV, or by 0.3 for an early metal's d and 0.7 for a metal's p."}, "notes": ["Our DFT code projects the states on free atoms' orbitals, made orthogonal by Löwdin's method, and our own script averages over energy, so counts and shares are approximate.", "A shell's centre is the mean energy of the middle 80% of its filled states, over all its element's atoms, and its marks are the means around their 10% and 90% points. Its count includes its share of the bonds, so a formally empty shell has one too.", "Energies are from the Fermi level, and states are counted down to −12 eV, or −17 for Rb 4p, Np 6d, Pu 6d and Se 4p. A shell may have gaps between its marks, so its centre is a mean and needn't be a level. Weight in a distant band can pull a mark far out, and the centre too.", "In reality the 5f states of Np and Pu are much changed by spin–orbit coupling and by correlation, which are left out, so their figures are only a rough guide.", "Densities of states are of both spins, and are converged to about 5%, except beside narrow peaks and in dips. Those at the Fermi level are averaged over about 0.1 eV, so beside a steep edge they take in its tail.", "The empty d shell of Rb isn't projected on, though those of Ca, Sr and Ba are. So the other atoms' figures take in part of that weight, and can read up to about a fifth higher than they would beside one of those three.", "The rest of the states lies in shells that aren't named, such as most elements' outer s, or in no orbital, as between the atoms. Most metals' empty p shells aren't projected on, so their neighbours' counts and shares take in part of that weight.", "The d shells of Np and Pu are wide enough to take in part of the neighbours' states, so their weight in the filled states and at the Fermi level can be too high.", "These states are calculated without spin–orbit coupling, which would split Rb 4p and Se 4p.", "The remaining notes are on the crystal's structure and ground state.", "A partly filled 5f shell has several states in r²SCAN, and a calculation can end in one that is up to 0.1 eV per atom above the lowest, with another gap and another ranking of the magnetic orders.", "The ground state's moments on neptunium and plutonium are the spins alone, without the orbital moments that spin–orbit coupling brings. The real moments on neptunium and plutonium, and their order, may be quite different, or they may vanish.", "r²SCAN+rVV10 can give a metal moments that are too large, or that the real one lacks, and can choose the wrong order."], "values": {"filled_shells": {"Rb 4p": {"electrons_per_atom": 6.0, "centre_eV": -11.36, "lower_mark_eV": -11.7, "upper_mark_eV": -11.2}, "Np 6d": {"electrons_per_atom": 2.0, "centre_eV": null, "lower_mark_eV": null, "upper_mark_eV": -1.9}, "Np 5f": {"electrons_per_atom": 4.1, "centre_eV": -0.78, "lower_mark_eV": -2.1, "upper_mark_eV": -0.3}, "Pu 6d": {"electrons_per_atom": 2.2, "centre_eV": null, "lower_mark_eV": null, "upper_mark_eV": -1.9}, "Pu 5f": {"electrons_per_atom": 5.2, "centre_eV": -1.29, "lower_mark_eV": -2.3, "upper_mark_eV": -0.3}, "Se 4p": {"electrons_per_atom": 4.6, "centre_eV": -2.49, "lower_mark_eV": -3.6, "upper_mark_eV": -1.6}}, "states_at_the_fermi_level_per_eV_per_atom": 0.25, "mean_states_per_eV_per_atom_in_ranges_from_the_fermi_level": {"−1.5 to 0 eV": 0.76, "−0.3 to 0 eV": 0.69, "0 to 0.3 eV": 0.25, "0 to 1.5 eV": 0.42}, "shares_at_the_fermi_level_percent": {"Pu 5f": 39, "Np 5f": 37, "Se 4p": 17, "Np 6d": 4, "Pu 6d": 1, "the rest": 2}, "states_at_the_fermi_level_per_eV_per_atom_of_its_element": {"Np 6d": 0.054, "Np 5f": 0.51, "Pu 6d": 0.039, "Pu 5f": 1.08, "Se 4p": 0.081}}, "structure": {"cell": {"a": 7.33, "b": 12.65, "c": 8.371, "beta": 106.83}, "sites": [["Rb", "4g", 0, 0.167, 0], ["Np", "4h", 0, 0.3334, 0.5], ["Pu", "2c", 0, 0, 0.5], ["Se", "4i", 0.266, 0, 0.305], ["Se", "8j", 0.2319, 0.165, 0.6955]], "relaxed_in": "r²SCAN+rVV10", "starting_structure": "a calculated one from the Alexandria database"}, "ground_state": {"method": "r²SCAN+rVV10", "program": "our DFT code", "energy_above_hull_meV_per_atom": 7, "magnetic_order": "antiferromagnetic"}, "notes_on_the_results": {"notes": ["Part of Np 6d lies far down, among the s bands, which pull its lower mark down to −12.6 eV, and can pull its centre too, which comes out at −3.92 eV, so neither is given as a value.", "Part of Pu 6d lies far down, among the s bands, which pull its lower mark down to −12.6 eV, and can pull its centre too, which comes out at −4.38 eV, so neither is given as a value.", "Within 1.5 eV of the Fermi level the density of states, per eV and atom and averaged over about 0.1 eV, is highest (2.11) at −0.65 eV. It stays above half of that from −0.78 to −0.58 eV. Unaveraged, it is under 0.002, as in a gap or a very light band, from about +0.87 to +1.32 eV.", "The remaining notes are on the crystal's structure and ground state.", "r²SCAN puts the filled 5f levels of neptunium and plutonium too high and the empty ones too low, which can close a gap."]}, "run_times": {"this_property": ["Our DFT code, r²SCAN+rVV10 single point with density of states, with its SCF unconverged (44 atoms, 108 k-points, 363-point k-mesh for the density of states, spin-polarised): 30 min on 32 vCPUs (Intel Xeon).", "Our DFT code, r²SCAN+rVV10 single point with density of states, out of memory (44 atoms, 108 k-points, 363-point k-mesh for the density of states, spin-polarised): 4 s on 32 vCPUs (Intel Xeon).", "Our DFT code, r²SCAN+rVV10 single point with density of states (44 atoms, 108 k-points, 363-point k-mesh for the density of states, spin-polarised): 62 min on 32 vCPUs (Intel Xeon).", "Together these used 49 vCPU-hours."]}}